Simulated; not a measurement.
{"formula": "TiNb14Cr", "space_group": "Cmmm", "property": "Bader charges", "method": {"name": "r²SCAN, with Bader's analysis of the density", "program": "our DFT code", "known_error": "In our tests on over 100 crystals, our DFT code's and VASP's mean charges of an element differed by 0.01 e in the median, and by about 0.3 e at most, in perchlorates, where our DFT code's match a calculation with all the electrons."}, "notes": ["Sites are numbered by element in the order of the structure's list, and are given only where an element's atoms differ by 0.05 e or more.", "A Bader charge is not an oxidation state: in a salt it's usually smaller, and in an alloy it also counts how the atoms share the space.", "Our own script averages the atoms' charges, and gives any maximum of the density on a bond between two like atoms of a non-metal or metalloid to those atoms.", "Electrons between the atoms, as in an electride, count as an atom's unless the density has a maximum there.", "The remaining notes are on the crystal's structure and ground state.", "r²SCAN puts the magnetic metals Cr, Fe and Co too low in energy beside many of their compounds, so one that has been made can seem unstable, most of all where that element is among its competing phases.", "r²SCAN can give a metal moments that are too large, or that the real one lacks, and can choose the wrong order."], "values": {"mean_charges_e": {"Ti": 0.88, "Nb": -0.04, "Cr": -0.33}, "charges_of_unlike_sites_e": {"Nb1": -0.01, "Nb2": -0.01, "Nb3": -0.1, "Nb4": 0.02, "Nb5": -0.06, "Nb6": -0.03}, "mean_basin_volumes_Å3": {"Ti": 12.0, "Nb": 18.2, "Cr": 16.2}}, "structure": {"cell": {"a": 6.6, "b": 9.248, "c": 9.293}, "sites": [["Ti", "2a", 0, 0, 0], ["Nb", "2c", 0.5, 0, 0.5], ["Nb", "2d", 0, 0, 0.5], ["Nb", "4e", 0.25, 0.25, 0], ["Nb", "4f", 0.25, 0.25, 0.5], ["Nb", "8n", 0, 0.2491, 0.2439], ["Nb", "8o", 0.2514, 0, 0.2473], ["Cr", "2b", 0.5, 0, 0]], "relaxed_in": "r²SCAN", "starting_structure": "a guess, made by putting other elements into a known structure and scaling its cell"}, "ground_state": {"method": "r²SCAN", "program": "our DFT code", "energy_above_hull_meV_per_atom": 41, "magnetic_order": "ferrimagnetic"}, "run_times": {"this_property": ["Our DFT code, r²SCAN single point with Bader charges (16 atoms, 800 k-points, spin-polarised): 2.4 min on 16 vCPUs (AMD EPYC)."]}}